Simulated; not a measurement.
{"formula": "ZnCrTeO6", "space_group": "P-31c", "property": "effective masses", "method": {"name": "r²SCAN without spin–orbit coupling or phonons, as the bare bands' conductivity masses, averaged over each edge's carriers at 300 K", "program": "The DFT code and BoltzTraP2 26.3.1", "known_error": "We have no test on magnets or on bands as narrow as its electrons' and holes', whose masses depend strongly on the functional, and whose real carriers often hop as small polarons."}, "notes": ["A carrier's mass is the harmonic mean over directions.", "The distance to the next band is the least at one k-point, among the states within 0.1 eV of the edge.", "The masses are averaged over magnetic domains.", "A density-of-states mass is that of one band with both spins which would hold as many carriers.", "The moments are held in their order, which a real crystal may have lost at 300 K. Another order, even of nearly the same energy, can halve or double a heavy mass.", "Coordinates of k are in the reciprocal axes of the conventional cell.", "The remaining notes are on the crystal's structure and ground state.", "r²SCAN can choose the wrong magnetic order, or give one to a crystal that really has none."], "caution": "Some of these results are doubtful; see the notes after them.", "values": {"electron_mass_mₑ": 11, "electron_masses_by_direction_mₑ": {"in the ab plane": 10, "along c": 11}, "electron_density_of_states_mass_mₑ": 12, "effective_density_of_conduction_states_at_300_K_per_cm3": 1e+21, "conduction_bottom_at": "near k = (0.5, −0.25, 0.37)", "distance_to_the_next_conduction_band_of_its_spin_eV": 0.0, "distance_to_the_conduction_bottom_of_the_other_spin_eV": 1.27, "hole_mass_mₑ": 3.9, "hole_masses_by_direction_mₑ": {"in the ab plane": 3.7, "along c": 4.3}, "hole_density_of_states_mass_mₑ": 4.8, "effective_density_of_valence_states_at_300_K_per_cm3": 2.7e+20, "valence_top_at": "near k = (0.5, −0.25, 0.37)", "distance_to_the_next_valence_band_of_its_spin_eV": 0.04, "distance_to_the_valence_top_of_the_other_spin_eV": 0.88}, "structure": {"cell": {"a": 5.012, "c": 8.952}, "sites": [["Zn", "2b", 0, 0, 0], ["Cr", "2c", "1/3", "2/3", 0.25], ["Te", "2d", "2/3", "1/3", 0.25], ["O", "12i", 0.0026, 0.3572, 0.134]], "relaxed_in": "r²SCAN", "starting_structure": "a calculated one from the Alexandria database"}, "ground_state": {"method": "r²SCAN", "program": "dft", "energy_above_hull_meV_per_atom": 62, "magnetic_order": "ferromagnetic"}, "notes_on_the_results": {"notes": ["HSE06 puts the conduction bottom at Γ, so the electrons' masses may differ from these.", "The gap of these bands, 0.45 eV, is well under HSE06's, 2.21, but HSE06 can overstate the gaps of such compounds, so either may be the nearer.", "The real crystal may be a metal, without these band edges.", "The remaining notes are on the crystal's structure and ground state.", "A distortion to a lower symmetry strains the crystal by up to 1.3% and shifts atoms by up to 0.08 Å, which is averaged out in the structure that is given.", "Without a U, the gap in r²SCAN of a compound with moments on an open d shell can be several times too narrow."]}, "run_times": {"this_property": ["r²SCAN single point with band energies, 6 runs (18 atoms, 180 k-points, spin-polarised): from 18 s (bands at 2 k-points) to 58 s (bands at 286 k-points) on 16 vCPUs (AMD EPYC), summing to 3.6 min.", "BoltzTraP2, band interpolation and Boltzmann transport (18 atoms, 6 bands, 546 irreducible k-points): 9 s on 4 vCPUs (AMD EPYC).", "Together these used 59 vCPU-minutes."]}}